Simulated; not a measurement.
{"formula": "Sc4SiN3", "space_group": "P6_3/mmc", "property": "band gap", "method": {"name": "HSE06, without phonons or spin–orbit coupling", "program": "dft", "known_error": "In our tests HSE06 closed several narrow gaps, of up to 0.3 eV, and an optical one of 0.75 eV. A zero can also be false where the real crystal has a lower symmetry."}, "notes": ["The calculation keeps the crystal's symmetry, so it could miss a gap that needs orbitals or charges to order, or atoms to pair."], "structure": {"cell": {"a": 3.2, "c": 23.791}, "sites": [["Sc", "4e", 0, 0, 0.1595], ["Sc", "4f", "1/3", "2/3", 0.0532], ["Si", "2c", "1/3", "2/3", 0.25], ["N", "2a", 0, 0, 0], ["N", "4f", "1/3", "2/3", 0.6108]], "relaxed_in": "r²SCAN", "starting_structure": "a calculated one from the Open Quantum Materials Database"}, "values": {"band_gap_eV": 0.0}, "ground_state": {"method": "r²SCAN", "program": "dft", "energy_above_hull_meV_per_atom": 70, "band_gap_eV": 0.0, "magnetic_order": "none"}, "run_times": {"this_property": ["HSE06 single point with band energies (16 atoms, 162 k-points, bands at 3 k-points): 2.2 min on 16 vCPUs (AMD EPYC)."]}}